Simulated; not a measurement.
{"material": "amorphous Tm₀.₇Al₀.₃O₀.₉₁N₀.₃₉ on GaN", "family": "amorphous insulators on GaN and silicon carbide", "design": {"channel": "GaN", "host": "Tm", "guest": "Al", "share": 0.3, "nitrogen": 0.3}, "what": "one periodic stack of amorphous Tm₀.₇Al₀.₃O₀.₉₁N₀.₃₉ and GaN(0001), with two interfaces", "formula": "Al15Ga120Tm35H18N142O51", "method": "Quenched from the melt with the learned potential PET-MAD, and partly relaxed in r²SCAN (our DFT code) with the channel's inner planes held. The barriers use this stack's line-up, HSE06 edges for the channel, and dielectric-dependent PBE0 edges for the vibrating glass. The channel is two mirrored halves, whose backs are capped with hydrogen and face each other across a gap.", "check_against_measurements": {"summary": "Barriers for holes were compared with 18 photoemission values from three groups, mostly of simple oxides on GaN. A change of insulator within one group's values was 0.63 eV off, against 1.03 eV for predicting no change, but among the metal oxides alone it was hardly better than predicting no change. Barriers for electrons failed the same check (1.6 eV off, no better than no change), and oxynitrides, the interface's own dipole and the other properties are unchecked.", "properties": {"barrier for holes": {"bar": "missed, with an error in a change of 0.63 eV, where 0.5 was allowed and predicting no change gives 1.03", "least_change_taken_as_resolved": "0.65 eV"}}, "failed": {"barrier for electrons": "an error in a change of 1.63 eV, against a bar of 0.50 and 1.60 for predicting no change"}}, "known_limit": "Against 12 measured cases on GaN and SiC, ten of this method's conduction edges were within about 0.8 eV, as often high as low. MgO's was about 3 eV too low, and that of an oxide of Al and Ti 1.5 eV too high. So a change in the barrier for electrons between insulators was no better than predicting none. Where our DFT code holds a lanthanide's 4f shell in the core, it uses pslibrary's PAW files with an added f projector. That projector was set by agreement with VASP, so a repeat in VASP isn't wholly independent.", "caveats": ["The learned potential treated Tm as Lu. DFT has Tm with its 4f shell in the core, so the edges leave out any 4f levels.", "By our own rule, a cell is partly crystallised if its cations' strongest Bragg peak is over half a perfect crystal's. Glassy ones have 0.15 to 0.4 of it, and some lie between.", "The hybrid's gaps of these glasses can miss those of real films by about 2 eV either way. Silica's is 9.9 eV against a measured 8.9 (Afanas'ev and Stesmans, 2000), and MgO's barriers on GaN are 2.3 eV for holes and 0.1 for electrons, against a measured 1.2 and 2.8 (Supardan and colleagues, 2019)."], "quench_ps": 13.8, "partly_crystallised": false, "strongest_bragg_peak_of_the_cations": 0.469, "barriers_ev": {"electrons": 1.332, "holes": -0.284}, "r2scan_gap_at_one_k_point_ev": 1.124, "largest_force_left_ev_angstrom": 0.122, "structure_from_learned_potential": {"lattice_angstrom": [[9.567, 5.524, 0.0], [-9.567, 5.524, 0.0], [0.0, 0.0, 45.913]], "sites_fractional": [["Ga", 0.0035, 0.5062, 0.6111], ["Ga", 0.1667, 0.8329, 0.612], ["Ga", 0.9983, 0.0034, 0.61], ["Ga", 0.1734, 0.3487, 0.6098], ["Ga", 0.3368, 0.6681, 0.6141], ["Ga", 0.339, 0.1725, 0.6091], ["Ga", 0.5021, 0.5022, 0.6108], ["Ga", 0.6694, 0.8405, 0.61], ["Ga", 0.503, 0.0, 0.6094], ["Ga", 0.6651, 0.3318, 0.6103], ["Ga", 0.8333, 0.6671, 0.6024], ["Ga", 0.8353, 0.1719, 0.614], ["N", 0.1711, 0.6704, 0.5978], ["N", 0.3324, 0.0004, 0.5975], ["N", 0.1683, 0.1727, 0.5982], ["N", 0.3407, 0.5086, 0.596], ["N", 0.4989, 0.8319, 0.5963], ["N", 0.5036, 0.338, 0.5959], ["N", 0.6683, 0.6712, 0.5969], ["N", 0.8361, 0.0076, 0.5969], ["N", 0.6695, 0.1676, 0.5971], ["N", 0.834, 0.5004, 0.5964], ["N", 0.0018, 0.8362, 0.5972], ["N", 0.0005, 0.3379, 0.5978], ["Ga", 0.1683, 0.6671, 0.5551], ["Ga", 0.3334, 0.9997, 0.5545], ["Ga", 0.1672, 0.1682, 0.5546], ["Ga", 0.3343, 0.5019, 0.5542], ["Ga", 0.4986, 0.8321, 0.5544], ["Ga", 0.5008, 0.3342, 0.5539], ["Ga", 0.6645, 0.6671, 0.5535], ["Ga", 0.8334, 0.0018, 0.5545], ["Ga", 0.6676, 0.1663, 0.5546], ["Ga", 0.8335, 0.4978, 0.5534], ["Ga", 0.0026, 0.8357, 0.5535], ["Ga", 0.9994, 0.3331, 0.5549], ["N", 0.0, 0.5, 0.5406], ["N", 0.1667, 0.8333, 0.5406], ["N", 0.0, 0.0, 0.5406], ["N", 0.1667, 0.3333, 0.5406], ["N", 0.3333, 0.6667, 0.5406], ["N", 0.3333, 0.1667, 0.5406], ["N", 0.5, 0.5, 0.5406], ["N", 0.6667, 0.8333, 0.5406], ["N", 0.5, 0.0, 0.5406], ["N", 0.6667, 0.3333, 0.5406], ["N", 0.8333, 0.6667, 0.5406], ["N", 0.8333, 0.1667, 0.5406], ["Ga", 0.0, 0.5, 0.498], ["Ga", 0.1667, 0.8333, 0.498], ["Ga", 0.0, 0.0, 0.498], ["Ga", 0.1667, 0.3333, 0.498], ["Ga", 0.3333, 0.6667, 0.498], ["Ga", 0.3333, 0.1667, 0.498], ["Ga", 0.5, 0.5, 0.498], ["Ga", 0.6667, 0.8333, 0.498], ["Ga", 0.5, 0.0, 0.498], ["Ga", 0.6667, 0.3333, 0.498], ["Ga", 0.8333, 0.6667, 0.498], ["Ga", 0.8333, 0.1667, 0.498], ["N", 0.1667, 0.6667, 0.484], ["N", 0.3333, 1.0, 0.484], ["N", 0.1667, 0.1667, 0.484], ["N", 0.3333, 0.5, 0.484], ["N", 0.5, 0.8333, 0.484], ["N", 0.5, 0.3333, 0.484], ["N", 0.6667, 0.6667, 0.484], ["N", 0.8333, 1.0, 0.484], ["N", 0.6667, 0.1667, 0.484], ["N", 0.8333, 0.5, 0.484], ["N", 0.0, 0.8333, 0.484], ["N", 1.0, 0.3333, 0.484], ["Ga", 0.1667, 0.6667, 0.4414], ["Ga", 0.3333, 1.0, 0.4414], ["Ga", 0.1667, 0.1667, 0.4414], ["Ga", 0.3333, 0.5, 0.4414], ["Ga", 0.5, 0.8333, 0.4414], ["Ga", 0.5, 0.3333, 0.4414], ["Ga", 0.6667, 0.6667, 0.4414], ["Ga", 0.8333, 1.0, 0.4414], ["Ga", 0.6667, 0.1667, 0.4414], ["Ga", 0.8333, 0.5, 0.4414], ["Ga", 0.0, 0.8333, 0.4414], ["Ga", 1.0, 0.3333, 0.4414], ["N", 0.0, 0.5, 0.4275], ["N", 0.1667, 0.8333, 0.4275], ["N", 0.0, 0.0, 0.4275], ["N", 0.1667, 0.3333, 0.4275], ["N", 0.3333, 0.6667, 0.4275], ["N", 0.3333, 0.1667, 0.4275], ["N", 0.5, 0.5, 0.4275], ["N", 0.6667, 0.8333, 0.4275], ["N", 0.5, 0.0, 0.4275], ["N", 0.6667, 0.3333, 0.4275], ["N", 0.8333, 0.6667, 0.4275], ["N", 0.8333, 0.1667, 0.4275], ["Ga", 0.0, 0.5, 0.3848], ["Ga", 0.1667, 0.8333, 0.3848], ["Ga", 0.0, 0.0, 0.3848], ["Ga", 0.1667, 0.3333, 0.3848], ["Ga", 0.3333, 0.6667, 0.3848], ["Ga", 0.3333, 0.1667, 0.3848], ["Ga", 0.5, 0.5, 0.3848], ["Ga", 0.6667, 0.8333, 0.3848], ["Ga", 0.5, 0.0, 0.3848], ["Ga", 0.6667, 0.3333, 0.3848], ["Ga", 0.8333, 0.6667, 0.3848], ["Ga", 0.8333, 0.1667, 0.3848], ["N", 0.1667, 0.6667, 0.3709], ["N", 0.3333, 1.0, 0.3709], ["N", 0.1667, 0.1667, 0.3709], ["N", 0.3333, 0.5, 0.3709], ["N", 0.5, 0.8333, 0.3709], ["N", 0.5, 0.3333, 0.3709], ["N", 0.6667, 0.6667, 0.3709], ["N", 0.8333, 1.0, 0.3709], ["N", 0.6667, 0.1667, 0.3709], ["N", 0.8333, 0.5, 0.3709], ["N", 0.0, 0.8333, 0.3709], ["N", 1.0, 0.3333, 0.3709], ["H", 0.3333, 1.0, 0.3487], ["H", 0.1667, 0.1667, 0.3487], ["H", 0.3333, 0.5, 0.3487], ["H", 0.5, 0.8333, 0.3487], ["H", 0.6667, 0.6667, 0.3487], ["H", 0.6667, 0.1667, 0.3487], ["H", 0.8333, 0.5, 0.3487], ["H", 0.0, 0.8333, 0.3487], ["H", 1.0, 0.3333, 0.3487], ["Ga", 0.0064, 0.4996, 0.9979], ["Ga", 0.1628, 0.8328, 0.9943], ["Ga", 0.0048, 0.9996, 0.0021], ["Ga", 0.1656, 0.3319, 0.9966], ["Ga", 0.3313, 0.6701, 0.9959], ["Ga", 0.3309, 0.1633, 0.0025], ["Ga", 0.4944, 0.499, 0.0038], ["Ga", 0.664, 0.8333, 0.0051], ["Ga", 0.4959, 0.0014, 0.9975], ["Ga", 0.6676, 0.3314, 0.0017], ["Ga", 0.8342, 0.6761, 0.0029], ["Ga", 0.8328, 0.1673, 0.9999], ["N", 0.1671, 0.6698, 0.0122], ["N", 0.3295, 0.9955, 0.0131], ["N", 0.1686, 0.1707, 0.0149], ["N", 0.3274, 0.5015, 0.0131], ["N", 0.4963, 0.8351, 0.0132], ["N", 0.4997, 0.3323, 0.0143], ["N", 0.6635, 0.6654, 0.0159], ["N", 0.834, 0.001, 0.0148], ["N", 0.6646, 0.1637, 0.0135], ["N", 0.8355, 0.5038, 0.0122], ["N", 0.0037, 0.8334, 0.0149], ["N", 0.0003, 0.3317, 0.0133], ["Ga", 0.1671, 0.668, 0.055], ["Ga", 0.3321, 0.9978, 0.0559], ["Ga", 0.167, 0.1683, 0.0569], ["Ga", 0.3305, 0.5004, 0.056], ["Ga", 0.4974, 0.8331, 0.0563], ["Ga", 0.4999, 0.3327, 0.0573], ["Ga", 0.6666, 0.6663, 0.0582], ["Ga", 0.8344, 0.0013, 0.0572], ["Ga", 0.6661, 0.165, 0.0564], ["Ga", 0.8349, 0.5006, 0.0562], ["Ga", 0.0023, 0.8338, 0.057], ["Ga", 0.0008, 0.3335, 0.056], ["N", 0.0, 0.5, 0.0705], ["N", 0.1667, 0.8333, 0.0705], ["N", 0.0, 0.0, 0.0705], ["N", 0.1667, 0.3333, 0.0705], ["N", 0.3333, 0.6667, 0.0705], ["N", 0.3333, 0.1667, 0.0705], ["N", 0.5, 0.5, 0.0705], ["N", 0.6667, 0.8333, 0.0705], ["N", 0.5, 0.0, 0.0705], ["N", 0.6667, 0.3333, 0.0705], ["N", 0.8333, 0.6667, 0.0705], ["N", 0.8333, 0.1667, 0.0705], ["Ga", 0.0, 0.5, 0.1131], ["Ga", 0.1667, 0.8333, 0.1131], ["Ga", 0.0, 0.0, 0.1131], ["Ga", 0.1667, 0.3333, 0.1131], ["Ga", 0.3333, 0.6667, 0.1131], ["Ga", 0.3333, 0.1667, 0.1131], ["Ga", 0.5, 0.5, 0.1131], ["Ga", 0.6667, 0.8333, 0.1131], ["Ga", 0.5, 0.0, 0.1131], ["Ga", 0.6667, 0.3333, 0.1131], ["Ga", 0.8333, 0.6667, 0.1131], ["Ga", 0.8333, 0.1667, 0.1131], ["N", 0.1667, 0.6667, 0.1271], ["N", 0.3333, 1.0, 0.1271], ["N", 0.1667, 0.1667, 0.1271], ["N", 0.3333, 0.5, 0.1271], ["N", 0.5, 0.8333, 0.1271], ["N", 0.5, 0.3333, 0.1271], ["N", 0.6667, 0.6667, 0.1271], ["N", 0.8333, 1.0, 0.1271], ["N", 0.6667, 0.1667, 0.1271], ["N", 0.8333, 0.5, 0.1271], ["N", 0.0, 0.8333, 0.1271], ["N", 1.0, 0.3333, 0.1271], ["Ga", 0.1667, 0.6667, 0.1697], ["Ga", 0.3333, 1.0, 0.1697], ["Ga", 0.1667, 0.1667, 0.1697], ["Ga", 0.3333, 0.5, 0.1697], ["Ga", 0.5, 0.8333, 0.1697], ["Ga", 0.5, 0.3333, 0.1697], ["Ga", 0.6667, 0.6667, 0.1697], ["Ga", 0.8333, 1.0, 0.1697], ["Ga", 0.6667, 0.1667, 0.1697], ["Ga", 0.8333, 0.5, 0.1697], ["Ga", 0.0, 0.8333, 0.1697], ["Ga", 1.0, 0.3333, 0.1697], ["N", 0.0, 0.5, 0.1836], ["N", 0.1667, 0.8333, 0.1836], ["N", 0.0, 0.0, 0.1836], ["N", 0.1667, 0.3333, 0.1836], ["N", 0.3333, 0.6667, 0.1836], ["N", 0.3333, 0.1667, 0.1836], ["N", 0.5, 0.5, 0.1836], ["N", 0.6667, 0.8333, 0.1836], ["N", 0.5, 0.0, 0.1836], ["N", 0.6667, 0.3333, 0.1836], ["N", 0.8333, 0.6667, 0.1836], ["N", 0.8333, 0.1667, 0.1836], ["Ga", 0.0, 0.5, 0.2263], ["Ga", 0.1667, 0.8333, 0.2263], ["Ga", 0.0, 0.0, 0.2263], ["Ga", 0.1667, 0.3333, 0.2263], ["Ga", 0.3333, 0.6667, 0.2263], ["Ga", 0.3333, 0.1667, 0.2263], ["Ga", 0.5, 0.5, 0.2263], ["Ga", 0.6667, 0.8333, 0.2263], ["Ga", 0.5, 0.0, 0.2263], ["Ga", 0.6667, 0.3333, 0.2263], ["Ga", 0.8333, 0.6667, 0.2263], ["Ga", 0.8333, 0.1667, 0.2263], ["N", 0.1667, 0.6667, 0.2402], ["N", 0.3333, 1.0, 0.2402], ["N", 0.1667, 0.1667, 0.2402], ["N", 0.3333, 0.5, 0.2402], ["N", 0.5, 0.8333, 0.2402], ["N", 0.5, 0.3333, 0.2402], ["N", 0.6667, 0.6667, 0.2402], ["N", 0.8333, 1.0, 0.2402], ["N", 0.6667, 0.1667, 0.2402], ["N", 0.8333, 0.5, 0.2402], ["N", 0.0, 0.8333, 0.2402], ["N", 1.0, 0.3333, 0.2402], ["H", 0.3333, 1.0, 0.2624], ["H", 0.1667, 0.1667, 0.2624], ["H", 0.3333, 0.5, 0.2624], ["H", 0.5, 0.8333, 0.2624], ["H", 0.6667, 0.6667, 0.2624], ["H", 0.6667, 0.1667, 0.2624], ["H", 0.8333, 0.5, 0.2624], ["H", 0.0, 0.8333, 0.2624], ["H", 1.0, 0.3333, 0.2624], ["Tm", 0.7712, 0.0348, 0.8843], ["O", 0.8187, 0.6958, 0.961], ["O", 0.5035, 0.3869, 0.7415], ["Tm", 0.1635, 0.6563, 0.6816], ["Al", 0.8433, 0.9915, 0.9529], ["Tm", 0.2591, 0.4678, 0.8641], ["N", 0.8151, 0.0971, 0.7338], ["N", 0.8038, 0.8113, 0.6994], ["Tm", 0.5578, 0.0439, 0.7282], ["O", 0.6671, 0.3305, 0.6497], ["N", 0.7839, 0.5458, 0.7687], ["O", 0.3735, 0.3872, 0.8925], ["Al", 0.6311, 0.7693, 0.7141], ["Al", 0.2199, 0.9614, 0.8508], ["N", 0.7268, 0.6824, 0.8192], ["N", 0.9249, 0.8779, 0.7691], ["O", 0.1502, 0.8291, 0.6531], ["Tm", 0.5238, 0.6713, 0.8164], ["Tm", 0.3977, 0.8201, 0.859], ["N", 0.1754, 0.0786, 0.9103], ["O", 0.9202, 0.5037, 0.8365], ["Tm", 0.5077, 0.3323, 0.9404], ["O", 0.4677, 0.1962, 0.9026], ["N", 0.964, 0.3543, 0.7787], ["Tm", 0.1772, 0.2001, 0.6667], ["O", 0.8432, 0.1901, 0.6545], ["O", 0.5545, 0.9483, 0.8917], ["Al", 0.1635, 0.1499, 0.9466], ["Al", 0.5089, 0.8375, 0.6649], ["Al", 0.8125, 0.95, 0.7584], ["O", 0.5069, 0.5014, 0.6507], ["O", 0.491, 0.9758, 0.6494], ["O", 0.5372, 0.3111, 0.7994], ["Tm", 0.8383, 0.5255, 0.9456], ["N", 0.1704, 0.3167, 0.9545], ["O", 0.4867, 0.0015, 0.9565], ["Tm", 0.3216, 0.2475, 0.808], ["Tm", 0.2953, 0.2053, 0.7333], ["Al", 0.0801, 0.912, 0.791], ["N", 0.6436, 0.7382, 0.7547], ["O", 0.3257, 0.1638, 0.961], ["N", 0.0047, 0.0023, 0.9615], ["Tm", 0.6473, 0.2402, 0.8753], ["Tm", 0.4252, 0.5289, 0.7468], ["Al", 0.6515, 0.657, 0.946], ["N", 0.0483, 0.8789, 0.8314], ["N", 0.2232, 0.8459, 0.8817], ["N", 0.3426, 0.6837, 0.9542], ["O", 0.1895, 0.0219, 0.7034], ["Tm", 0.7298, 0.4836, 0.8197], ["N", 0.3508, 0.6678, 0.6562], ["N", 0.4127, 0.941, 0.7613], ["O", 0.7409, 0.4641, 0.7003], ["Tm", 0.9951, 0.8631, 0.9248], ["Tm", 0.8444, 0.3707, 0.6762], ["O", 0.7906, 0.0478, 0.7882], ["O", 0.2179, 0.3334, 0.7532], ["Tm", 0.621, 0.5882, 0.881], ["O", 0.3022, 0.1525, 0.8505], ["O", 0.3366, 0.9398, 0.8271], ["O", 0.9951, 0.0024, 0.6505], ["O", 0.3502, 0.1812, 0.6495], ["Tm", 0.1856, 0.4426, 0.7928], ["Tm", 0.9922, 0.323, 0.9311], ["O", 0.0377, 0.1531, 0.7], ["Al", 0.8677, 0.8347, 0.841], ["Tm", 0.308, 0.7784, 0.793], ["Tm", 0.0061, 0.5559, 0.7558], ["Al", 0.3169, 0.2064, 0.8875], ["O", 0.259, 0.6119, 0.8271], ["O", 0.6819, 0.8329, 0.9635], ["O", 0.807, 0.9596, 0.8443], ["O", 0.2065, 0.3852, 0.6495], ["O", 0.3163, 0.8484, 0.7024], ["O", 0.8302, 0.141, 0.9588], ["Tm", 0.5078, 0.0907, 0.7976], ["Tm", 0.0087, 0.8658, 0.6823], ["O", 0.1226, 0.3137, 0.8319], ["Tm", 0.1557, 0.6606, 0.93], ["O", 0.024, 0.4603, 0.7109], ["O", 0.6672, 0.8644, 0.6489], ["O", 0.5049, 0.5084, 0.9629], ["O", 0.8333, 0.2475, 0.8927], ["Al", 0.699, 0.999, 0.8212], ["N", 0.6992, 0.1616, 0.8341], ["N", 0.2422, 0.079, 0.7754], ["O", 0.8477, 0.7485, 0.8751], ["O", 0.8311, 0.9483, 0.9159], ["O", 0.3334, 0.3528, 0.6951], ["O", 0.3953, 0.4717, 0.7961], ["O", 0.4726, 0.643, 0.8602], ["O", 0.4758, 0.1612, 0.705], ["Tm", 0.5295, 0.8529, 0.9364], ["O", 0.1119, 0.7668, 0.7767], ["O", 0.0236, 0.7156, 0.7152], ["O", 0.6691, 0.3317, 0.9608], ["N", 0.15, 0.8366, 0.9528], ["O", 0.9972, 0.5269, 0.6509], ["O", 0.4752, 0.6161, 0.7037], ["Al", 0.7731, 0.7106, 0.78], ["Tm", 0.8254, 0.0189, 0.6825], ["Tm", 0.9231, 0.319, 0.8297], ["Tm", 0.3482, 0.0112, 0.6729], ["Al", 0.6264, 0.365, 0.7627], ["Tm", 0.0333, 0.288, 0.7297], ["O", 0.6425, 0.4192, 0.8613], ["Al", 0.375, 0.5159, 0.6706], ["Tm", 0.3339, 0.506, 0.9323], ["O", 0.5961, 0.9002, 0.6994], ["O", 0.6663, 0.5228, 0.921], ["Tm", 0.5386, 0.36, 0.6808], ["O", 0.2361, 0.6039, 0.7617], ["O", 0.9615, 0.638, 0.91], ["O", 0.5557, 0.6799, 0.9173], ["Al", 0.8024, 0.1937, 0.7673], ["Tm", 0.0051, 0.6822, 0.8661], ["N", 0.6551, 0.217, 0.7602], ["Tm", 0.8061, 0.6431, 0.7241], ["Tm", 0.3224, 0.996, 0.928], ["N", 0.0033, 0.4861, 0.9567], ["N", 0.5221, 0.8632, 0.8154], ["Tm", 0.2207, 0.8938, 0.739], ["N", 0.1698, 0.4979, 0.9018]]}, "structure_after_r2scan": {"lattice_angstrom": [[9.567, 5.524, 0.0], [-9.567, 5.524, 0.0], [0.0, 0.0, 45.913]], "sites_fractional": [["Ga", 0.0016, 0.5029, 0.6116], ["Ga", 0.1653, 0.8293, 0.6122], ["Ga", 0.9964, 0.0001, 0.6103], ["Ga", 0.1719, 0.3464, 0.6101], ["Ga", 0.3358, 0.6648, 0.6144], ["Ga", 0.3384, 0.1704, 0.6096], ["Ga", 0.5007, 0.4992, 0.6112], ["Ga", 0.668, 0.8375, 0.6104], ["Ga", 0.5025, 0.9969, 0.6099], ["Ga", 0.6637, 0.329, 0.6108], ["Ga", 0.8322, 0.6647, 0.6032], ["Ga", 0.8336, 0.1684, 0.614], ["N", 0.1695, 0.6669, 0.5979], ["N", 0.3319, 0.998, 0.5978], ["N", 0.1671, 0.1702, 0.5983], ["N", 0.3394, 0.5055, 0.5961], ["N", 0.4979, 0.8295, 0.5963], ["N", 0.5026, 0.3356, 0.596], ["N", 0.6672, 0.6684, 0.597], ["N", 0.8346, 0.0045, 0.5968], ["N", 0.668, 0.165, 0.5971], ["N", 0.8326, 0.4979, 0.5966], ["N", 0.0009, 0.8337, 0.5972], ["N", 0.9991, 0.3352, 0.5978], ["Ga", 0.1683, 0.6668, 0.5553], ["Ga", 0.3335, 0.9996, 0.5549], ["Ga", 0.1671, 0.1682, 0.555], ["Ga", 0.3343, 0.5018, 0.5545], ["Ga", 0.4985, 0.832, 0.5546], ["Ga", 0.5006, 0.3341, 0.5542], ["Ga", 0.6645, 0.667, 0.5539], ["Ga", 0.8332, 0.0016, 0.5547], ["Ga", 0.6674, 0.1661, 0.5549], ["Ga", 0.8334, 0.4977, 0.5537], ["Ga", 0.0023, 0.8353, 0.5538], ["Ga", 0.9992, 0.3329, 0.5552], ["N", 0.0, 0.5, 0.5406], ["N", 0.1667, 0.8333, 0.5406], ["N", 0.0, 0.0, 0.5406], ["N", 0.1667, 0.3333, 0.5406], ["N", 0.3333, 0.6667, 0.5406], ["N", 0.3333, 0.1667, 0.5406], ["N", 0.5, 0.5, 0.5406], ["N", 0.6667, 0.8333, 0.5406], ["N", 0.5, 0.0, 0.5406], ["N", 0.6667, 0.3333, 0.5406], ["N", 0.8333, 0.6667, 0.5406], ["N", 0.8333, 0.1667, 0.5406], ["Ga", 0.0, 0.5, 0.498], ["Ga", 0.1667, 0.8333, 0.498], ["Ga", 0.0, 0.0, 0.498], ["Ga", 0.1667, 0.3333, 0.498], ["Ga", 0.3333, 0.6667, 0.498], ["Ga", 0.3333, 0.1667, 0.498], ["Ga", 0.5, 0.5, 0.498], ["Ga", 0.6667, 0.8333, 0.498], ["Ga", 0.5, 0.0, 0.498], ["Ga", 0.6667, 0.3333, 0.498], ["Ga", 0.8333, 0.6667, 0.498], ["Ga", 0.8333, 0.1667, 0.498], ["N", 0.1667, 0.6667, 0.484], ["N", 0.3333, 1.0, 0.484], ["N", 0.1667, 0.1667, 0.484], ["N", 0.3333, 0.5, 0.484], ["N", 0.5, 0.8333, 0.484], ["N", 0.5, 0.3333, 0.484], ["N", 0.6667, 0.6667, 0.484], ["N", 0.8333, 1.0, 0.484], ["N", 0.6667, 0.1667, 0.484], ["N", 0.8333, 0.5, 0.484], ["N", 0.0, 0.8333, 0.484], ["N", 1.0, 0.3333, 0.484], ["Ga", 0.1667, 0.6667, 0.4414], ["Ga", 0.3333, 1.0, 0.4414], ["Ga", 0.1667, 0.1667, 0.4414], ["Ga", 0.3333, 0.5, 0.4414], ["Ga", 0.5, 0.8333, 0.4414], ["Ga", 0.5, 0.3333, 0.4414], ["Ga", 0.6667, 0.6667, 0.4414], ["Ga", 0.8333, 1.0, 0.4414], ["Ga", 0.6667, 0.1667, 0.4414], ["Ga", 0.8333, 0.5, 0.4414], ["Ga", 0.0, 0.8333, 0.4414], ["Ga", 1.0, 0.3333, 0.4414], ["N", 0.0, 0.5, 0.4275], ["N", 0.1667, 0.8333, 0.4275], ["N", 0.0, 0.0, 0.4275], ["N", 0.1667, 0.3333, 0.4275], ["N", 0.3333, 0.6667, 0.4275], ["N", 0.3333, 0.1667, 0.4275], ["N", 0.5, 0.5, 0.4275], ["N", 0.6667, 0.8333, 0.4275], ["N", 0.5, 0.0, 0.4275], ["N", 0.6667, 0.3333, 0.4275], ["N", 0.8333, 0.6667, 0.4275], ["N", 0.8333, 0.1667, 0.4275], ["Ga", 0.0, 0.5, 0.3848], ["Ga", 0.1667, 0.8333, 0.3848], ["Ga", 0.0, 0.0, 0.3848], ["Ga", 0.1667, 0.3333, 0.3848], ["Ga", 0.3333, 0.6667, 0.3848], ["Ga", 0.3333, 0.1667, 0.3848], ["Ga", 0.5, 0.5, 0.3848], ["Ga", 0.6667, 0.8333, 0.3848], ["Ga", 0.5, 0.0, 0.3848], ["Ga", 0.6667, 0.3333, 0.3848], ["Ga", 0.8333, 0.6667, 0.3848], ["Ga", 0.8333, 0.1667, 0.3848], ["N", 0.1667, 0.6667, 0.3709], ["N", 0.3333, 1.0, 0.3709], ["N", 0.1667, 0.1667, 0.3709], ["N", 0.3333, 0.5, 0.3709], ["N", 0.5, 0.8333, 0.3709], ["N", 0.5, 0.3333, 0.3709], ["N", 0.6667, 0.6667, 0.3709], ["N", 0.8333, 1.0, 0.3709], ["N", 0.6667, 0.1667, 0.3709], ["N", 0.8333, 0.5, 0.3709], ["N", 0.0, 0.8333, 0.3709], ["N", 1.0, 0.3333, 0.3709], ["H", 0.3333, 1.0, 0.3487], ["H", 0.1667, 0.1667, 0.3487], ["H", 0.3333, 0.5, 0.3487], ["H", 0.5, 0.8333, 0.3487], ["H", 0.6667, 0.6667, 0.3487], ["H", 0.6667, 0.1667, 0.3487], ["H", 0.8333, 0.5, 0.3487], ["H", 0.0, 0.8333, 0.3487], ["H", 1.0, 0.3333, 0.3487], ["Ga", 0.0068, 0.4976, 0.9978], ["Ga", 0.1621, 0.8313, 0.9943], ["Ga", 0.0052, 0.9986, 0.0021], ["Ga", 0.1661, 0.3297, 0.9968], ["Ga", 0.3317, 0.6697, 0.9959], ["Ga", 0.3309, 0.1616, 0.0026], ["Ga", 0.4946, 0.4981, 0.004], ["Ga", 0.6647, 0.8321, 0.0054], ["Ga", 0.4963, 0.0008, 0.998], ["Ga", 0.6665, 0.3301, 0.0016], ["Ga", 0.8343, 0.6752, 0.0029], ["Ga", 0.8328, 0.1656, 0.0003], ["N", 0.1669, 0.6684, 0.0123], ["N", 0.3297, 0.9944, 0.0134], ["N", 0.169, 0.1689, 0.0151], ["N", 0.3277, 0.5008, 0.0133], ["N", 0.4974, 0.8347, 0.0135], ["N", 0.4994, 0.3313, 0.0146], ["N", 0.6636, 0.6643, 0.0162], ["N", 0.8346, 0.9999, 0.0152], ["N", 0.6654, 0.1635, 0.0138], ["N", 0.8354, 0.5027, 0.0123], ["N", 0.0034, 0.8325, 0.0152], ["N", 0.0004, 0.33, 0.0135], ["Ga", 0.1671, 0.668, 0.0548], ["Ga", 0.332, 0.9976, 0.0558], ["Ga", 0.1671, 0.1683, 0.0569], ["Ga", 0.3304, 0.5004, 0.0558], ["Ga", 0.4974, 0.8332, 0.0561], ["Ga", 0.4998, 0.3326, 0.0572], ["Ga", 0.6667, 0.6663, 0.0582], ["Ga", 0.8346, 0.0013, 0.0572], ["Ga", 0.6661, 0.1651, 0.0564], ["Ga", 0.8351, 0.5007, 0.0559], ["Ga", 0.0024, 0.8339, 0.0569], ["Ga", 0.0009, 0.3335, 0.0558], ["N", 0.0, 0.5, 0.0705], ["N", 0.1667, 0.8333, 0.0705], ["N", 0.0, 0.0, 0.0705], ["N", 0.1667, 0.3333, 0.0705], ["N", 0.3333, 0.6667, 0.0705], ["N", 0.3333, 0.1667, 0.0705], ["N", 0.5, 0.5, 0.0705], ["N", 0.6667, 0.8333, 0.0705], ["N", 0.5, 0.0, 0.0705], ["N", 0.6667, 0.3333, 0.0705], ["N", 0.8333, 0.6667, 0.0705], ["N", 0.8333, 0.1667, 0.0705], ["Ga", 0.0, 0.5, 0.1131], ["Ga", 0.1667, 0.8333, 0.1131], ["Ga", 0.0, 0.0, 0.1131], ["Ga", 0.1667, 0.3333, 0.1131], ["Ga", 0.3333, 0.6667, 0.1131], ["Ga", 0.3333, 0.1667, 0.1131], ["Ga", 0.5, 0.5, 0.1131], ["Ga", 0.6667, 0.8333, 0.1131], ["Ga", 0.5, 0.0, 0.1131], ["Ga", 0.6667, 0.3333, 0.1131], ["Ga", 0.8333, 0.6667, 0.1131], ["Ga", 0.8333, 0.1667, 0.1131], ["N", 0.1667, 0.6667, 0.1271], ["N", 0.3333, 1.0, 0.1271], ["N", 0.1667, 0.1667, 0.1271], ["N", 0.3333, 0.5, 0.1271], ["N", 0.5, 0.8333, 0.1271], ["N", 0.5, 0.3333, 0.1271], ["N", 0.6667, 0.6667, 0.1271], ["N", 0.8333, 1.0, 0.1271], ["N", 0.6667, 0.1667, 0.1271], ["N", 0.8333, 0.5, 0.1271], ["N", 0.0, 0.8333, 0.1271], ["N", 1.0, 0.3333, 0.1271], ["Ga", 0.1667, 0.6667, 0.1697], ["Ga", 0.3333, 1.0, 0.1697], ["Ga", 0.1667, 0.1667, 0.1697], ["Ga", 0.3333, 0.5, 0.1697], ["Ga", 0.5, 0.8333, 0.1697], ["Ga", 0.5, 0.3333, 0.1697], ["Ga", 0.6667, 0.6667, 0.1697], ["Ga", 0.8333, 1.0, 0.1697], ["Ga", 0.6667, 0.1667, 0.1697], ["Ga", 0.8333, 0.5, 0.1697], ["Ga", 0.0, 0.8333, 0.1697], ["Ga", 1.0, 0.3333, 0.1697], ["N", 0.0, 0.5, 0.1836], ["N", 0.1667, 0.8333, 0.1836], ["N", 0.0, 0.0, 0.1836], ["N", 0.1667, 0.3333, 0.1836], ["N", 0.3333, 0.6667, 0.1836], ["N", 0.3333, 0.1667, 0.1836], ["N", 0.5, 0.5, 0.1836], ["N", 0.6667, 0.8333, 0.1836], ["N", 0.5, 0.0, 0.1836], ["N", 0.6667, 0.3333, 0.1836], ["N", 0.8333, 0.6667, 0.1836], ["N", 0.8333, 0.1667, 0.1836], ["Ga", 0.0, 0.5, 0.2263], ["Ga", 0.1667, 0.8333, 0.2263], ["Ga", 0.0, 0.0, 0.2263], ["Ga", 0.1667, 0.3333, 0.2263], ["Ga", 0.3333, 0.6667, 0.2263], ["Ga", 0.3333, 0.1667, 0.2263], ["Ga", 0.5, 0.5, 0.2263], ["Ga", 0.6667, 0.8333, 0.2263], ["Ga", 0.5, 0.0, 0.2263], ["Ga", 0.6667, 0.3333, 0.2263], ["Ga", 0.8333, 0.6667, 0.2263], ["Ga", 0.8333, 0.1667, 0.2263], ["N", 0.1667, 0.6667, 0.2402], ["N", 0.3333, 1.0, 0.2402], ["N", 0.1667, 0.1667, 0.2402], ["N", 0.3333, 0.5, 0.2402], ["N", 0.5, 0.8333, 0.2402], ["N", 0.5, 0.3333, 0.2402], ["N", 0.6667, 0.6667, 0.2402], ["N", 0.8333, 1.0, 0.2402], ["N", 0.6667, 0.1667, 0.2402], ["N", 0.8333, 0.5, 0.2402], ["N", 0.0, 0.8333, 0.2402], ["N", 1.0, 0.3333, 0.2402], ["H", 0.3333, 1.0, 0.2624], ["H", 0.1667, 0.1667, 0.2624], ["H", 0.3333, 0.5, 0.2624], ["H", 0.5, 0.8333, 0.2624], ["H", 0.6667, 0.6667, 0.2624], ["H", 0.6667, 0.1667, 0.2624], ["H", 0.8333, 0.5, 0.2624], ["H", 0.0, 0.8333, 0.2624], ["H", 1.0, 0.3333, 0.2624], ["Tm", 0.7663, 0.0272, 0.8836], ["O", 0.8172, 0.692, 0.9618], ["O", 0.5012, 0.3797, 0.7413], ["Tm", 0.1588, 0.6492, 0.6824], ["Al", 0.8442, 0.9884, 0.953], ["Tm", 0.2577, 0.4584, 0.8639], ["N", 0.8096, 0.0872, 0.7339], ["N", 0.8004, 0.8048, 0.6999], ["Tm", 0.5548, 0.0368, 0.728], ["O", 0.6642, 0.3255, 0.6499], ["N", 0.7793, 0.5365, 0.7695], ["O", 0.3757, 0.3827, 0.893], ["Al", 0.6276, 0.7616, 0.7148], ["Al", 0.2177, 0.9533, 0.851], ["N", 0.7259, 0.6726, 0.8206], ["N", 0.9195, 0.8697, 0.7705], ["O", 0.1477, 0.8216, 0.6529], ["Tm", 0.5223, 0.6639, 0.8164], ["Tm", 0.3939, 0.8112, 0.8595], ["N", 0.1762, 0.0776, 0.9107], ["O", 0.9155, 0.4899, 0.8375], ["Tm", 0.5025, 0.3299, 0.9396], ["O", 0.4647, 0.1898, 0.9027], ["N", 0.9591, 0.3437, 0.7787], ["Tm", 0.1733, 0.1941, 0.667], ["O", 0.8408, 0.1832, 0.6542], ["O", 0.5497, 0.9451, 0.8924], ["Al", 0.1638, 0.1461, 0.9468], ["Al", 0.5072, 0.8308, 0.6653], ["Al", 0.8067, 0.9399, 0.7589], ["O", 0.5036, 0.4948, 0.6508], ["O", 0.4908, 0.9702, 0.6497], ["O", 0.5293, 0.3023, 0.7996], ["Tm", 0.8363, 0.5213, 0.9455], ["N", 0.1729, 0.3134, 0.9552], ["O", 0.487, 0.9998, 0.9575], ["Tm", 0.3098, 0.2375, 0.8076], ["Tm", 0.2926, 0.1943, 0.7335], ["Al", 0.0762, 0.9028, 0.7913], ["N", 0.6391, 0.7276, 0.7552], ["O", 0.3249, 0.1593, 0.9616], ["N", 0.0051, 0.9986, 0.9617], ["Tm", 0.6456, 0.2328, 0.8759], ["Tm", 0.419, 0.5189, 0.7465], ["Al", 0.652, 0.6545, 0.946], ["N", 0.0464, 0.8716, 0.8319], ["N", 0.2198, 0.8414, 0.8831], ["N", 0.3446, 0.6834, 0.9545], ["O", 0.1854, 0.0147, 0.7029], ["Tm", 0.7252, 0.47, 0.82], ["N", 0.3488, 0.6625, 0.6562], ["N", 0.4094, 0.9332, 0.7615], ["O", 0.7373, 0.4524, 0.7008], ["Tm", 0.9941, 0.8603, 0.9231], ["Tm", 0.8411, 0.3617, 0.6767], ["O", 0.7863, 0.0404, 0.7884], ["O", 0.2145, 0.3203, 0.7545], ["Tm", 0.6216, 0.5854, 0.8808], ["O", 0.3012, 0.1446, 0.8506], ["O", 0.3302, 0.9268, 0.8277], ["O", 0.9915, 0.9964, 0.6505], ["O", 0.3492, 0.1775, 0.6497], ["Tm", 0.1826, 0.4334, 0.7933], ["Tm", 0.9926, 0.3171, 0.9308], ["O", 0.0341, 0.1441, 0.7006], ["Al", 0.8664, 0.8291, 0.8412], ["Tm", 0.3051, 0.7677, 0.793], ["Tm", 0.0011, 0.546, 0.7561], ["Al", 0.3165, 0.2014, 0.8873], ["O", 0.2547, 0.6012, 0.8276], ["O", 0.6835, 0.8305, 0.9642], ["O", 0.8035, 0.9514, 0.8439], ["O", 0.2042, 0.381, 0.6496], ["O", 0.3148, 0.8417, 0.7023], ["O", 0.83, 0.1367, 0.9596], ["Tm", 0.4992, 0.0826, 0.7979], ["Tm", 0.004, 0.8569, 0.6823], ["O", 0.121, 0.3012, 0.832], ["Tm", 0.1547, 0.6575, 0.9294], ["O", 0.0199, 0.4519, 0.7107], ["O", 0.6649, 0.8579, 0.6491], ["O", 0.5059, 0.5082, 0.9635], ["O", 0.8329, 0.2407, 0.8932], ["Al", 0.6943, 0.9911, 0.8211], ["N", 0.6954, 0.1517, 0.8352], ["N", 0.2386, 0.0676, 0.7757], ["O", 0.8491, 0.7491, 0.8762], ["O", 0.8287, 0.9454, 0.9162], ["O", 0.3298, 0.3492, 0.6957], ["O", 0.3931, 0.4653, 0.7958], ["O", 0.4703, 0.637, 0.8608], ["O", 0.4672, 0.1544, 0.7056], ["Tm", 0.5342, 0.8534, 0.9369], ["O", 0.1073, 0.7572, 0.7771], ["O", 0.019, 0.7061, 0.7147], ["O", 0.6626, 0.3288, 0.9612], ["N", 0.1476, 0.8326, 0.9532], ["O", 0.9928, 0.5205, 0.6511], ["O", 0.4724, 0.6108, 0.7034], ["Al", 0.7699, 0.7012, 0.7811], ["Tm", 0.8218, 0.0121, 0.6835], ["Tm", 0.9196, 0.306, 0.8296], ["Tm", 0.3444, 0.004, 0.673], ["Al", 0.6217, 0.3565, 0.763], ["Tm", 0.0307, 0.2798, 0.7307], ["O", 0.6419, 0.4131, 0.8623], ["Al", 0.3724, 0.5104, 0.6707], ["Tm", 0.336, 0.5045, 0.9322], ["O", 0.5929, 0.8915, 0.6998], ["O", 0.6657, 0.5221, 0.9213], ["Tm", 0.5343, 0.3533, 0.6815], ["O", 0.2281, 0.5921, 0.7615], ["O", 0.9594, 0.6338, 0.91], ["O", 0.5577, 0.6791, 0.9176], ["Al", 0.7968, 0.1837, 0.7671], ["Tm", 0.0016, 0.6747, 0.8658], ["N", 0.6508, 0.2094, 0.7608], ["Tm", 0.7986, 0.6325, 0.7245], ["Tm", 0.3236, 0.991, 0.9281], ["N", 0.0026, 0.4805, 0.9569], ["N", 0.5177, 0.8555, 0.8164], ["Tm", 0.2163, 0.8849, 0.7393], ["N", 0.1697, 0.4909, 0.9021]]}, "definitions": "The barrier for holes is the channel's valence edge less the insulator's, and that for electrons is the insulator's conduction edge less the channel's. By our own rule, the glass's valence edge passes over one filled level for every 20 anions, which in oxides usually puts it 0.2 to 0.7 eV under the highest, and with nitrogen can put it further. Its conduction edge passes over up to as many empty levels that are spread over fewer than ten atoms.", "run_times": ["r²SCAN and HSE06 on the channel's crystal in our DFT code (4 atoms): 11 s on 16 vCPUs (Intel Xeon).", "melt, quench and vibrations of the glass with PET-MAD, 6 runs (106 atoms): 1,789 to 2,173 s each on 4 vCPUs (AMD EPYC).", "r²SCAN relaxation of the glass in our DFT code, 6 runs (106 atoms): 152 to 330 s each on 16 vCPUs (AMD EPYC, Intel Xeon).", "levels of the glass in our DFT code, once with HSE06 and twice with dielectric-dependent PBE0, 6 runs (106 atoms): 190 to 588 s each on 16 vCPUs (AMD EPYC, Intel Xeon).", "melt and quench of the insulator on the channel with PET-MAD, 10 runs (291 atoms): 1,271 to 1,626 s each on 16 vCPUs (AMD EPYC).", "r²SCAN relaxation of the stack in our DFT code, 10 runs (381 atoms): 532 to 1,026 s each on 16 vCPUs (AMD EPYC, Intel Xeon)."]}